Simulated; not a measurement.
{"formula": "La3AgGa2", "space_group": "P4/mmm", "property": "Bader charges", "method": {"name": "r²SCAN, with Bader's analysis of the density", "program": "our DFT code", "known_error": "In our tests on over 100 crystals, our DFT code's and VASP's mean charges of an element differed by 0.01 e in the median, and by about 0.3 e at most, in perchlorates, where our DFT code's match a calculation with all the electrons."}, "notes": ["A Bader charge is not an oxidation state: in a salt it's usually smaller, and in an alloy it also counts how the atoms share the space.", "Our own script averages the atoms' charges, and gives any maximum of the density on a bond between two like atoms of a non-metal or metalloid to those atoms.", "Electrons between the atoms, as in an electride, count as an atom's unless the density has a maximum there."], "values": {"mean_charges_e": {"La": 1.21, "Ag": -1.09, "Ga": -1.27}, "mean_basin_volumes_Å3": {"La": 25.0, "Ag": 29.7, "Ga": 29.0}}, "structure": {"cell": {"a": 3.703, "c": 11.86}, "sites": [["La", "1a", 0, 0, 0], ["La", "2g", 0, 0, 0.3262], ["Ag", "1d", 0.5, 0.5, 0.5], ["Ga", "2h", 0.5, 0.5, 0.1705]], "relaxed_in": "r²SCAN", "starting_structure": "a calculated one from the Alexandria database"}, "ground_state": {"method": "r²SCAN", "program": "our DFT code", "energy_above_hull_meV_per_atom": 45, "magnetic_order": "none"}, "run_times": {"this_property": ["Our DFT code, r²SCAN single point with Bader charges (6 atoms, 588 k-points): 19 s on 4 vCPUs (AMD EPYC)."]}}